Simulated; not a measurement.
{"formula": "Hf2Co2Ir2InGa", "space_group": "P-4m2", "property": "relaxed structure and formation energy", "method": {"name": "r²SCAN", "program": "dft", "known_error": "On magnetic metals in our tests, it missed measured formation enthalpies by 0.08 eV per atom and volumes by 2% on average. Its competing phases and elements may have used any of our builds. Put on one zero, their energies agreed within 0.13 meV per atom in nine of ten, but about one magnetic run in fifty ended in another state."}, "notes": ["A learned potential took the relaxation's first steps, and DFT finished it. No distortion of lower symmetry was looked for, except any that an order of spins or orbitals brings, so the crystal may be unstable against one.", "The values with spin–orbit coupling rest on a further run, with no atom moved and the spins started along c. All the others leave it out.", "The hull is built from a list of measured and predicted phases of these elements, in the same method. Most of those were relaxed by a learned potential and then loosely by DFT, which in a few left the potential's cell as it was.", "In our tests the cohesive energies of 22 transition metals missed by 0.4 eV per atom on average, and a compound carries its elements' errors in proportion.", "The states at the Fermi level are averaged over about 0.1 eV.", "A label such as Hf1 counts that element's sites, in the structure's order.", "Our list of phases has no other structure of this formula, so none was compared.", "r²SCAN puts the magnetic metals Cr, Fe and Co too low in energy beside many of their compounds, so one that has been made can seem unstable, most of all where that element is among its competing phases. In our tests, the formation energies of CoSb, Co₂P, Zr₂Co, HfCo₂, FeGe, FeSi and Cr₃Si lay about 0.1 to 0.2 eV per atom above measured ones, but those of Pt's alloys with Cr or Fe (CrPt₃, FePt, FePt₃ and Fe₃Pt) lay about as far below.", "r²SCAN can give a metal moments that are too large, or that the real one lacks, and can choose the wrong order."], "values": {"formation_energy_eV_per_atom": -0.628, "energy_above_hull_meV_per_atom": 0, "cohesive_energy_eV_per_atom": 5.84, "band_gap_eV": 0.0, "states_at_fermi_level_per_eV_per_atom": 0.28, "unenhanced_sommerfeld_coefficient_mJ_per_K2_per_mol_of_atoms": 0.67, "density_g_per_cm3": 13.92, "volume_Å3_per_atom": 15.56, "magnetic_order": "antiferromagnetic", "kind_of_order_is_decided_in_this_method": true, "net_moment_μB_per_formula_unit": 0.0, "formation_energy_with_spin_orbit_eV_per_atom": -0.627, "band_gap_with_spin_orbit_eV": 0.0, "states_at_fermi_level_with_spin_orbit_per_eV_per_atom": 0.28, "dimensions_of_bonding": 3, "is_polar": false, "nearest_neighbours_Å": {"Hf–Co": 2.69, "Hf–Ir": 2.69, "Ir–Ga": 2.69, "Co–In": 2.76}, "neighbours": {"Hf1": "4 Co at 2.76 Å, 4 Ir at 2.76 Å, 4 In at 3.14 Å and 2 Ga at 3.16 Å", "Hf2": "4 Ir at 2.69 Å, 4 Co at 2.69 Å, 4 Ga at 3.14 Å and 2 In at 3.16 Å", "Co": "4 Hf (2 at 2.69 and 2 at 2.76 Å), 2 Ga at 2.69 Å, 2 In at 2.76 Å and 5 Ir (1 at 3.04 and 4 at 3.14 Å)", "Ir": "4 Hf (2 at 2.69 and 2 at 2.76 Å), 2 Ga at 2.69 Å, 2 In at 2.76 Å and 5 Co (1 at 3.04 and 4 at 3.14 Å)", "In": "4 Co at 2.76 Å, 4 Ir at 2.76 Å and 6 Hf (4 at 3.14 and 2 at 3.16 Å)", "Ga": "4 Ir at 2.69 Å, 4 Co at 2.69 Å and 6 Hf (4 at 3.14 and 2 at 3.16 Å)"}, "lowest_mixture_of_other_formulas": [{"formula": "Hf2Ir3In2", "space_group": "R-3m", "share_of_atoms": 0.438, "formation_energy_eV_per_atom": -0.773, "structure_is_by_analogy": true}, {"formula": "Co2HfGa", "space_group": "Fm-3m", "share_of_atoms": 0.25, "formation_energy_eV_per_atom": -0.457, "structure_is_from": "the Materials Project"}, {"formula": "HfCoIrGa", "space_group": "F-43m", "share_of_atoms": 0.25, "formation_energy_eV_per_atom": -0.699, "structure_is_from": "OQMD"}, {"formula": "Co", "share_of_atoms": 0.062}], "energy_above_that_mixture_meV_per_atom": -1}, "structure": {"cell": {"a": 4.441, "c": 6.313}, "sites": [["Hf", "1a", 0, 0, 0], ["Hf", "1c", 0.5, 0.5, 0.5], ["Co", "2g", 0, 0.5, 0.259], ["Ir", "2g", 0, 0.5, 0.7406], ["In", "1b", 0.5, 0.5, 0], ["Ga", "1d", 0, 0, 0.5]], "relaxed_in": "r²SCAN", "before_relaxation": {"source": "a calculated one from the Open Quantum Materials Database", "space_group": "P-4m2", "cell": {"a": 4.446, "c": 6.353}, "sites": [["Hf", "1a", 0, 0, 0], ["Hf", "1c", 0.5, 0.5, 0.5], ["Co", "2g", 0, 0.5, 0.2601], ["Ir", "2g", 0, 0.5, 0.7404], ["In", "1b", 0.5, 0.5, 0], ["Ga", "1d", 0, 0, 0.5]]}}, "notes_on_the_results": {"notes": ["The formation energy is relative to hcp Hf, ferromagnetic fcc Co (lower in r²SCAN than its usual form), fcc Ir, tetragonal In and α-Ga.", "Its electrons could fill whole bands, but these overlap the next by at least 1.42 eV."]}, "run_times": {"relaxation_and_ground_state": ["The learned potential PET-OMat, first guess at the structure, which DFT may not use (8 atoms): 7 s on 4 vCPUs (Intel Xeon).", "r²SCAN single point, 7 runs: from 15 s (8 atoms, 72 k-points, spin-polarised) to 63 s (8 atoms, 720 k-points, spin-polarised) on 4 vCPUs (Intel Xeon), summing to 4.3 min.", "r²SCAN single point, 5 runs (spin-polarised): from 13 s (16 atoms, 128 k-points, light settings) to 42 s (8 atoms, 720 k-points) on 16 vCPUs, summing to 2.5 min.", "r²SCAN relaxation (8 atoms, 294 k-points, spin-polarised, 4 steps): 13 s on 16 vCPUs (AMD EPYC).", "r²SCAN single point with band energies (8 atoms, 720 k-points, bands at 318 k-points, spin-polarised): 47 s on 16 vCPUs (AMD EPYC).", "r²SCAN single point with density of states (8 atoms, 245 k-points, 1,960-point k-mesh for the density of states, spin-polarised): 34 s on 16 vCPUs (Intel Xeon).", "r²SCAN+SOC single point with density of states (8 atoms, 245 k-points, 1,960-point k-mesh for the density of states): 51 s on 16 vCPUs (AMD EPYC).", "Together these used 97 vCPU-minutes."]}}